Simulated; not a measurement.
{"formula": "IrPdAl2", "space_group": "P4/mmm", "property": "orbital make-up of the electronic states", "method": {"name": "r²SCAN, with Löwdin's projections of the states", "program": "our DFT code", "known_error": "In our tests on 61 crystals, our DFT code and VASP agreed within 0.05 eV on a centre and 1 point on a share nine times in ten, but another choice of orbitals often changes a share by 10 to 60% of itself, and typically moves a centre by 0.1 eV, or by 0.3 for an early metal's d and 0.7 for a metal's p."}, "notes": ["Our DFT code projects the states on free atoms' orbitals, made orthogonal by Löwdin's method, and our own script averages over energy, so counts and shares are approximate.", "A shell's centre is the mean energy of the middle 80% of its filled states, over all its element's atoms, and its marks are the means around their 10% and 90% points. Its count includes its share of the bonds, so a formally empty shell has one too.", "Energies are from the Fermi level, and states are counted down to −12 eV, or −17 for Al 3p. A shell may have gaps between its marks, so its centre is a mean and needn't be a level. Weight in a distant band can pull a mark far out, and the centre too.", "Densities of states are of both spins, and are converged to about 5%, except beside narrow peaks and in dips. Those at the Fermi level are averaged over about 0.1 eV, so beside a steep edge they take in its tail.", "The rest of the states lies in shells that aren't named, such as most elements' outer s, or in no orbital, as between the atoms. Most metals' empty p shells aren't projected on, so their neighbours' counts and shares take in part of that weight.", "These states are calculated without spin–orbit coupling, which would split Ir 5d."], "values": {"filled_shells": {"Ir 5d": {"electrons_per_atom": 8.2, "centre_eV": -3.8, "lower_mark_eV": -6.5, "upper_mark_eV": -1.8}, "Pd 4d": {"electrons_per_atom": 9.4, "centre_eV": -4.19, "lower_mark_eV": -6.1, "upper_mark_eV": -2.4}, "Al 3p": {"electrons_per_atom": 2.2, "centre_eV": -4.95, "lower_mark_eV": -8.7, "upper_mark_eV": -1.3}}, "states_at_the_fermi_level_per_eV_per_atom": 0.21, "mean_states_per_eV_per_atom_in_ranges_from_the_fermi_level": {"−1.5 to 0 eV": 0.27, "−0.3 to 0 eV": 0.22, "0 to 0.3 eV": 0.21, "0 to 1.5 eV": 0.31}, "shares_at_the_fermi_level_percent": {"Al 3p": 40, "Pd 4d": 21, "Ir 5d": 19, "the rest": 19}, "states_at_the_fermi_level_per_eV_per_atom_of_its_element": {"Ir 5d": 0.16, "Pd 4d": 0.17, "Al 3p": 0.17}}, "structure": {"cell": {"a": 2.913, "c": 6.537}, "sites": [["Ir", "1a", 0, 0, 0], ["Pd", "1b", 0, 0, 0.5], ["Al", "2h", 0.5, 0.5, 0.2416]], "relaxed_in": "r²SCAN", "starting_structure": "a calculated one from the Alexandria database"}, "ground_state": {"method": "r²SCAN", "program": "our DFT code", "energy_above_hull_meV_per_atom": 21, "magnetic_order": "none"}, "notes_on_the_results": {"notes": ["Within 1.5 eV of the Fermi level the density of states, per eV and atom and averaged over about 0.1 eV, is highest (0.40) at +1.10 eV. Within 1.5 eV of the Fermi level it is lowest (0.21) at the Fermi level."]}, "run_times": {"this_property": ["Our DFT code, r²SCAN single point with density of states (4 atoms, 864 k-points, 4,840-point k-mesh for the density of states): 17 s on 4 vCPUs (AMD EPYC)."]}}